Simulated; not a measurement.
{"formula": "Pd5IrTe12", "space_group": "C2/m", "property": "orbital make-up of the electronic states", "method": {"name": "r²SCAN+rVV10, with Löwdin's projections of the states", "program": "our DFT code", "known_error": "In our tests on 61 crystals, our DFT code and VASP agreed within 0.05 eV on a centre and 1 point on a share nine times in ten, but another choice of orbitals often changes a share by 10 to 60% of itself, and typically moves a centre by 0.1 eV, or by 0.3 for an early metal's d and 0.7 for a metal's p."}, "notes": ["Our DFT code projects the states on free atoms' orbitals, made orthogonal by Löwdin's method, and our own script averages over energy, so counts and shares are approximate.", "A shell's centre is the mean energy of the middle 80% of its filled states, over all its element's atoms, and its marks are the means around their 10% and 90% points. Its count includes its share of the bonds, so a formally empty shell has one too.", "Energies are from the Fermi level, and states are counted down to −12 eV, or −17 for Te 5s and Te 5p. A shell may have gaps between its marks, so its centre is a mean and needn't be a level. Weight in a distant band can pull a mark far out, and the centre too.", "Densities of states are of both spins, and are converged to about 5%, except beside narrow peaks and in dips. Those at the Fermi level are averaged over about 0.1 eV, so beside a steep edge they take in its tail.", "The rest of the states lies in shells that aren't named, such as most elements' outer s, or in no orbital, as between the atoms. Most metals' empty p shells aren't projected on, so their neighbours' counts and shares take in part of that weight.", "These states are calculated without spin–orbit coupling, which would split Ir 5d and Te 5p."], "values": {"filled_shells": {"Pd 4d": {"electrons_per_atom": 9.1, "centre_eV": -3.96, "lower_mark_eV": -5.4, "upper_mark_eV": -2.3}, "Ir 5d": {"electrons_per_atom": 8.1, "centre_eV": -2.93, "lower_mark_eV": -5.3, "upper_mark_eV": -1.0}, "Te 5s": {"electrons_per_atom": 1.9, "centre_eV": -11.63, "lower_mark_eV": -12.7, "upper_mark_eV": -7.0}, "Te 5p": {"electrons_per_atom": 4.1, "centre_eV": -3.31, "lower_mark_eV": -5.7, "upper_mark_eV": -0.9}}, "states_at_the_fermi_level_per_eV_per_atom": 0.39, "mean_states_per_eV_per_atom_in_ranges_from_the_fermi_level": {"−1.5 to 0 eV": 0.55, "−0.3 to 0 eV": 0.34, "0 to 0.3 eV": 0.43, "0 to 1.5 eV": 0.58}, "shares_at_the_fermi_level_percent": {"Te 5p": 71, "Pd 4d": 18, "Ir 5d": 4, "Te 5s": 3, "the rest": 4}, "states_at_the_fermi_level_per_eV_per_atom_of_its_element": {"Pd 4d": 0.25, "Ir 5d": 0.29, "Te 5s": 0.019, "Te 5p": 0.41}}, "structure": {"cell": {"a": 6.933, "b": 12.01, "c": 11.294, "beta": 101.55}, "sites": [["Pd", "2a", 0, 0, 0], ["Pd", "4g", 0, 0.3335, 0], ["Pd", "4h", 0, 0.1667, 0.5], ["Ir", "2d", 0, 0.5, 0.5], ["Te", "4i", 0.1313, 0, 0.3773], ["Te", "4i", 0.2933, 0, 0.8736], ["Te", "8j", 0.1247, 0.3357, 0.3774], ["Te", "8j", 0.208, 0.1661, 0.1255]], "relaxed_in": "r²SCAN+rVV10", "starting_structure": "a calculated one from the Alexandria database"}, "ground_state": {"method": "r²SCAN+rVV10", "program": "our DFT code", "energy_above_hull_meV_per_atom": 32, "magnetic_order": "none"}, "notes_on_the_results": {"notes": ["Within 1.5 eV of the Fermi level the density of states, per eV and atom and averaged over about 0.1 eV, is highest (0.86) at −1.25 eV. Within 1.5 eV of the Fermi level it is lowest (0.30) at −0.25 eV."]}, "run_times": {"this_property": ["Our DFT code, r²SCAN+rVV10 single point with density of states (18 atoms, 144 k-points, 726-point k-mesh for the density of states): 3.2 min on 16 vCPUs (Intel Xeon)."]}}